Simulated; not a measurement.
{"formula": "V2Ru3Pt3", "space_group": "Pmmm", "property": "orbital make-up of the electronic states", "method": {"name": "r²SCAN, with Löwdin's projections of the states", "program": "our DFT code", "known_error": "In our tests on 61 crystals, our DFT code and VASP agreed within 0.05 eV on a centre and 1 point on a share nine times in ten, but another choice of orbitals often changes a share by 10 to 60% of itself, and typically moves a centre by 0.1 eV, or by 0.3 for an early metal's d and 0.7 for a metal's p."}, "notes": ["Our DFT code projects the states on free atoms' orbitals, made orthogonal by Löwdin's method, and our own script averages over energy, so counts and shares are approximate.", "A shell's centre is the mean energy of the middle 80% of its filled states, over all its element's atoms, and its marks are the means around their 10% and 90% points. Its count includes its share of the bonds, so a formally empty shell has one too.", "Energies are from the Fermi level, and states are counted down to −12 eV, or −17 for V 3d. A shell may have gaps between its marks, so its centre is a mean and needn't be a level. Weight in a distant band can pull a mark far out, and the centre too.", "Densities of states are of both spins, and are converged to about 5%, except beside narrow peaks and in dips. Those at the Fermi level are averaged over about 0.1 eV, so beside a steep edge they take in its tail.", "The rest of the states lies in shells that aren't named, such as most elements' outer s, or in no orbital, as between the atoms. Most metals' empty p shells aren't projected on, so their neighbours' counts and shares take in part of that weight.", "These states are calculated without spin–orbit coupling, which would split Pt 5d."], "structure": {"cell": {"a": 3.81, "b": 3.877, "c": 7.541}, "sites": [["V", "2q", 0, 0, 0.2417], ["Ru", "1b", 0.5, 0, 0], ["Ru", "1d", 0.5, 0, 0.5], ["Ru", "1e", 0, 0.5, 0], ["Pt", "1g", 0, 0.5, 0.5], ["Pt", "2t", 0.5, 0.5, 0.2488]], "relaxed_in": "r²SCAN", "starting_structure": "a calculated one from the Alexandria database"}, "values": {"filled_shells": {"V 3d": {"electrons_per_atom": 3.8, "centre_eV": -2.45, "lower_mark_eV": -5.6, "upper_mark_eV": -0.6}, "Ru 4d": {"electrons_per_atom": 7.3, "centre_eV": -2.87, "lower_mark_eV": -5.8, "upper_mark_eV": -0.7}, "Pt 5d": {"electrons_per_atom": 8.8, "centre_eV": -4.41, "lower_mark_eV": -6.4, "upper_mark_eV": -1.7}}, "states_at_the_fermi_level_per_eV_per_atom": 0.48, "mean_states_per_eV_per_atom_in_ranges_from_the_fermi_level": {"−1.5 to 0 eV": 0.94, "−0.3 to 0 eV": 0.57, "0 to 0.3 eV": 0.56, "0 to 1.5 eV": 1.26}, "shares_at_the_fermi_level_percent": {"Ru 4d": 44, "V 3d": 27, "Pt 5d": 20, "the rest": 8}, "states_at_the_fermi_level_per_eV_per_atom_of_its_element": {"V 3d": 0.52, "Ru 4d": 0.57, "Pt 5d": 0.26}}, "ground_state": {"method": "r²SCAN", "program": "our DFT code", "energy_above_hull_meV_per_atom": 7, "magnetic_order": "none"}, "notes_on_the_results": {"notes": ["Within 1.5 eV of the Fermi level the density of states, per eV and atom and averaged over about 0.1 eV, is highest (1.64) at +1.00 eV. Within 1.5 eV of the Fermi level it is lowest (0.48) at +0.05 eV."]}, "run_times": {"this_property": ["Our DFT code, r²SCAN single point with density of states (8 atoms, 405 k-points, 2,601-point k-mesh for the density of states): 24 s on 16 vCPUs (AMD EPYC)."]}}